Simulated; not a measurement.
{"series": "Permittivity and gap: rutile TiO₂ with 1 Si for Ti in 8 formula units, as a (hkl) film clamped to the lattice of MoO₂", "what_changes": "the film's plane", "about": "These values are gathered from the members' own records, and the series may have further members that aren't given here. A pair of members is compared in the methods that have both. The methods disagree on it if two put it in opposite orders, each by more than any stated margin, and it's otherwise too close to tell if one is within that margin. Signs are counted likewise. A percentage is null where the mean size is within the margin. Agreement between methods doesn't show that they're right.", "quantities": [{"quantity": "1000 over the static permittivity normal to the film", "methods_and_checks": ["DFT in VASP at 0 K, in small ordered cells, from structures that the learned potential PET-MAD proposed. Each functional has its own relaxations. A ferroelectric cell's permittivity is that of one frozen domain. So a dopant or strain that makes it more polar can lower it here, and yet raise it at room temperature, by bringing the Curie point nearer. No such permittivity has a check against measurements. Of the checks against measurements that bear on such cells, r²SCAN+rVV10 passed 1 and missed 4, as the members' records say. It missed the check of changes with doping and alloying. A doped cell is one arrangement in one shape of cell, either of which can decide the sign of a change. Undoped rutile TiO₂ is much too soft here. Its permittivity in r²SCAN+rVV10 is about 270 along a and 440 along c, against a measured 90 and 167 at room temperature, and 115 and 251 at 4 K (Samara and Peercy). So it probably turns polar too readily with strain or dopants. In PBEsol even the stress-free crystal distorts, by its vibration at (½, ½, ¼), which the real one doesn't."], "members": [{"member": "(101)", "note": "By formal charges, its ions' shifts give a polarisation in µC/cm² of 5.1 in r²SCAN+rVV10, 4.4 in PBEsol and 4.7 in the LDA. Its own record lists a doubt.", "r²SCAN+rVV10": 17.5, "PBEsol": 16.6, "LDA": 16.3}, {"member": "(110)", "note": "By formal charges, its ions' shifts give a polarisation in µC/cm² of 3.1 in r²SCAN+rVV10, 2.5 in PBEsol and 2.3 in the LDA. Its own record lists a doubt.", "r²SCAN+rVV10": 14.8, "PBEsol": 11.7, "LDA": 16.4}], "agreement": {"margin": 0.4, "all methods": {"on_each_member's_sign": {"agree": 2, "disagree": 0}, "on_each_pair's_order": {"agree": 0, "disagree": 0, "too_close_to_tell": 1}}, "PBEsol against r²SCAN+rVV10": {"on_each_member's_sign": {"agree": 2, "disagree": 0}, "on_each_pair's_order": {"agree": 1, "disagree": 0}, "mean_difference": -2.0, "mean_absolute_difference_as_percent_of_the_mean_size": 12.4, "mean_absolute_difference_in_changes_between_members_as_percent_of_their_mean_size": 81.5}, "LDA against r²SCAN+rVV10": {"on_each_member's_sign": {"agree": 2, "disagree": 0}, "on_each_pair's_order": {"agree": 0, "disagree": 0, "too_close_to_tell": 1}, "mean_difference": 0.2, "mean_absolute_difference_as_percent_of_the_mean_size": 8.7, "mean_absolute_difference_in_changes_between_members_as_percent_of_their_mean_size": 103.7}}}, {"quantity": "1000 over the mean static permittivity", "methods_and_checks": ["DFT in VASP at 0 K, in small ordered cells, from structures that the learned potential PET-MAD proposed. Each functional has its own relaxations. A ferroelectric cell's permittivity is that of one frozen domain. So a dopant or strain that makes it more polar can lower it here, and yet raise it at room temperature, by bringing the Curie point nearer. No such permittivity has a check against measurements. Of the checks against measurements that bear on such cells, r²SCAN+rVV10 passed 1 and missed 4, as the members' records say. It missed the check of changes with doping and alloying. A doped cell is one arrangement in one shape of cell, either of which can decide the sign of a change. Undoped rutile TiO₂ is much too soft here. Its permittivity in r²SCAN+rVV10 is about 270 along a and 440 along c, against a measured 90 and 167 at room temperature, and 115 and 251 at 4 K (Samara and Peercy). So it probably turns polar too readily with strain or dopants. In PBEsol even the stress-free crystal distorts, by its vibration at (½, ½, ¼), which the real one doesn't."], "members": [{"member": "(101)", "note": "By formal charges, its ions' shifts give a polarisation in µC/cm² of 5.1 in r²SCAN+rVV10, 4.4 in PBEsol and 4.7 in the LDA. Its own record lists a doubt.", "r²SCAN+rVV10": 11.6, "PBEsol": 12.2, "LDA": 11.3}, {"member": "(110)", "note": "By formal charges, its ions' shifts give a polarisation in µC/cm² of 3.1 in r²SCAN+rVV10, 2.5 in PBEsol and 2.3 in the LDA. Its own record lists a doubt.", "r²SCAN+rVV10": 17.3, "PBEsol": 15.0, "LDA": 17.8}], "agreement": {"margin": 0.4, "all methods": {"on_each_member's_sign": {"agree": 2, "disagree": 0}, "on_each_pair's_order": {"agree": 1, "disagree": 0}}, "PBEsol against r²SCAN+rVV10": {"on_each_member's_sign": {"agree": 2, "disagree": 0}, "on_each_pair's_order": {"agree": 1, "disagree": 0}, "mean_difference": -0.85, "mean_absolute_difference_as_percent_of_the_mean_size": 10.0, "mean_absolute_difference_in_changes_between_members_as_percent_of_their_mean_size": 50.9}, "LDA against r²SCAN+rVV10": {"on_each_member's_sign": {"agree": 2, "disagree": 0}, "on_each_pair's_order": {"agree": 1, "disagree": 0}, "mean_difference": 0.1, "mean_absolute_difference_as_percent_of_the_mean_size": 2.8, "mean_absolute_difference_in_changes_between_members_as_percent_of_their_mean_size": 14.0}}}, {"quantity": "the permittivity between fields of ±1 MV/cm normal to the film", "methods_and_checks": ["DFT in VASP at 0 K, in small ordered cells, from structures that the learned potential PET-MAD proposed. Each functional has its own relaxations. Of the checks against measurements that bear on such cells, r²SCAN+rVV10 passed none and missed 1, as the members' records say. A doped cell is one arrangement in one shape of cell, either of which can decide the sign of a change."], "members": [{"member": "(101)", "note": "Its own record lists a doubt.", "r²SCAN+rVV10": 57.5, "PBEsol": 60.4, "LDA": 61.5}, {"member": "(110)", "note": "Its own record lists a doubt.", "r²SCAN+rVV10": 66.6, "PBEsol": 82.6, "LDA": 60.2}], "agreement": {"margin": 1.8, "all methods": {"on_each_member's_sign": {"agree": 2, "disagree": 0}, "on_each_pair's_order": {"agree": 0, "disagree": 0, "too_close_to_tell": 1}}, "PBEsol against r²SCAN+rVV10": {"on_each_member's_sign": {"agree": 2, "disagree": 0}, "on_each_pair's_order": {"agree": 1, "disagree": 0}, "mean_difference": 9.45, "mean_absolute_difference_as_percent_of_the_mean_size": 15.2, "mean_absolute_difference_in_changes_between_members_as_percent_of_their_mean_size": 144.0}, "LDA against r²SCAN+rVV10": {"on_each_member's_sign": {"agree": 2, "disagree": 0}, "on_each_pair's_order": {"agree": 0, "disagree": 0, "too_close_to_tell": 1}, "mean_difference": -1.2, "mean_absolute_difference_as_percent_of_the_mean_size": 8.4, "mean_absolute_difference_in_changes_between_members_as_percent_of_their_mean_size": 114.3}}}, {"quantity": "the gap, in eV", "methods_and_checks": ["DFT in VASP at 0 K, in small ordered cells, from structures that the learned potential PET-MAD proposed. Each functional has its own relaxations, but for the hybrids and any G₀W₀, which are on the r²SCAN+rVV10 structures. Of the checks against measurements that bear on such cells, HSE06 passed 1 and missed none, as the members' records say. A doped cell is one arrangement in one shape of cell, either of which can decide the sign of a change."], "members": [{"member": "(101)", "note": "Its own record lists a doubt.", "r²SCAN+rVV10": 2.6, "PBEsol": 2.25, "LDA": 2.18, "HSE06": 3.79, "dielectric-dependent hybrid": 3.67}, {"member": "(110)", "note": "Its own record lists a doubt.", "r²SCAN+rVV10": 2.56, "PBEsol": 2.17, "LDA": 2.13, "HSE06": 3.77, "dielectric-dependent hybrid": 3.6}], "agreement": {"margin": 0.02, "all methods": {"on_each_member's_sign": {"agree": 2, "disagree": 0}, "on_each_pair's_order": {"agree": 0, "disagree": 0, "too_close_to_tell": 1}}, "PBEsol against r²SCAN+rVV10": {"on_each_member's_sign": {"agree": 2, "disagree": 0}, "on_each_pair's_order": {"agree": 1, "disagree": 0}, "mean_difference": -0.37, "mean_absolute_difference_as_percent_of_the_mean_size": 14.3, "mean_absolute_difference_in_changes_between_members_as_percent_of_their_mean_size": 100.0}, "LDA against r²SCAN+rVV10": {"on_each_member's_sign": {"agree": 2, "disagree": 0}, "on_each_pair's_order": {"agree": 1, "disagree": 0}, "mean_difference": -0.425, "mean_absolute_difference_as_percent_of_the_mean_size": 16.5, "mean_absolute_difference_in_changes_between_members_as_percent_of_their_mean_size": 25.0}, "HSE06 against r²SCAN+rVV10": {"on_each_member's_sign": {"agree": 2, "disagree": 0}, "on_each_pair's_order": {"agree": 0, "disagree": 0, "too_close_to_tell": 1}, "mean_difference": 1.2, "mean_absolute_difference_as_percent_of_the_mean_size": 46.5, "mean_absolute_difference_in_changes_between_members_as_percent_of_their_mean_size": 50.0}, "dielectric-dependent hybrid against r²SCAN+rVV10": {"on_each_member's_sign": {"agree": 2, "disagree": 0}, "on_each_pair's_order": {"agree": 1, "disagree": 0}, "mean_difference": 1.05, "mean_absolute_difference_as_percent_of_the_mean_size": 40.9, "mean_absolute_difference_in_changes_between_members_as_percent_of_their_mean_size": 75.0}}}]}